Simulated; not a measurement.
{"formula": "MgSiO3", "space_group": "P2_1/c", "property": "point defect", "of": {"defect": "interstitial Si"}, "method": {"name": "r²SCAN supercell at one k-point, searched from several starting structures in PBEsol, corrected for its size, and set against HSE06's band edges, with the energies of the states that are stable or nearly so from a larger supercell of 160 atoms", "program": "VASP 6.6.1, with our DFT code for the band edges and the permittivity, and pydefect 0.10.1 for the correction", "known_error": "This sort of defect wasn't checked systematically, but donors' levels deeper than 0.1 eV were 0.4 eV from measured ones on average, and anion vacancies' 0.6 eV; formation energies were 0.5 eV off for Schottky and Frenkel pairs, nearly all in halides, and a like calculation of neutral oxygen vacancies was 0.8 eV off; those tests had no larger supercell."}, "notes": ["Charges from +4 to 0 were calculated, in a supercell of 80 atoms whose images lie 9.6 Å apart. There, at one mean-value k-point, away from Γ, VASP relaxed 74 defect structures with PBEsol, and then, with r²SCAN, the best at each charge that the defect held. A relaxation stops, often at its first step in the second functional, once it is predicted to gain under 4 meV more in the first or 8 meV in the second, and that gain is counted. One that runs out of steps may have up to 50 meV left. The size correction (after Kumagai and Oba) uses a static permittivity of 6.0 to 7.5 by axis.", "The remaining notes are on the crystal's structure and ground state.", "The gap in r²SCAN is typically 20 to 30% too narrow, by our tests."], "caution": "Some of these results are doubtful; see the notes after them.", "values": {"host_band_gap_eV": 6.72, "stable_charges": [4, 2, 0], "further_charges_may_be_stable": true, "transition_levels": [{"charges": "+4/+2", "above_valence_band_eV": 2.91, "below_conduction_band_eV": 3.81}, {"charges": "+2/0", "above_valence_band_eV": 4.53, "below_conduction_band_eV": 2.19}], "formation_energy_with_fermi_level_at_valence_band_top_eV": {"+4": -8.0, "+3": -5.01, "+2": -2.17, "+1": 2.39, "0": 6.89}, "formation_energy_with_fermi_level_in_mid_gap_eV": 4.55, "growth_for_these_energies": {"favours_the_defect": "most", "chemical_potentials_from_elements_at_0_K_eV": {"Si": 0.0}, "in_equilibrium_with": ["elemental Si"]}, "opposite_growth": {"chemical_potentials_from_elements_at_0_K_eV": {"Si": -6.93}, "in_equilibrium_with": ["O₂ gas at 1000 K and 1 bar", "solid Mg₂SiO₄ from the Materials Project"], "adds_to_formation_energy_eV": 6.93}, "capture_of_a_carrier": {"charge_before": 4, "captures": "electron", "zero_phonon_line_eV": 3.74, "relaxation_energy_eV": 2.11, "mean_phonon_energy_meV": 29, "huang_rhys_factor": 72.5, "classical_barrier_to_nonradiative_capture_eV": 0.31, "emission_peak_if_radiative_eV": 1.62, "emission_width_at_300_K_eV": 0.82}}, "structure": {"cell": {"a": 9.375, "b": 8.81, "c": 5.166, "beta": 103.28}, "sites": [["Mg", "4e", 0.2441, 0.0127, 0.4573], ["Mg", "4e", 0.2489, 0.6536, 0.4652], ["Si", "4e", 0.0536, 0.1629, 0.825], ["Si", "4e", 0.4567, 0.159, 0.2527], ["O", "4e", 0.1057, 0.193, 0.1543], ["O", "4e", 0.1239, 0.6604, 0.7474], ["O", "4e", 0.1344, 0.0176, 0.7447], ["O", "4e", 0.3665, 0.6604, 0.1797], ["O", "4e", 0.3769, 0.5009, 0.6979], ["O", "4e", 0.3938, 0.2185, 0.5115]], "relaxed_in": "r²SCAN", "starting_structure": "a measured one from the Crystallography Open Database"}, "ground_state": {"method": "r²SCAN", "program": "our DFT code", "energy_above_hull_meV_per_atom": 0, "magnetic_order": "none"}, "notes_on_the_results": {"notes": ["Aligned by the mean electrostatic potential, HSE06's valence-band top lies 0.88 eV below r²SCAN's, and its conduction-band bottom 0.22 eV above r²SCAN's, whose gap is 5.63 eV with the supercell's settings. Unless it is said below, a deep level stays put while those edges move, so its depth changes by that edge's shift.", "With r²SCAN, VASP also relaxed the states that are stable or nearly so in a larger supercell, of 160 atoms whose images lie 12.3 Å apart, and corrected them likewise. That changed their energies by +0.02 eV at +4, −0.04 eV at +3, +0.05 eV at +2, −0.03 eV at +1 and −0.05 eV at 0. The results include those changes, while the structures, the relaxation that follows a capture and any other state's energy are the first cell's. Counting from the valence-band top, the first cell alone gave (+4/+2) at 2.89 eV; (+2/0) at 4.58 eV.", "The level (+4/+2) takes more than one electron at once, but there the charge +3 lies 0.07 eV higher, so near that a negative U isn't shown. The level (+2/0) takes more than one electron at once, but there the charge +1 lies 0.03 eV higher, so near that a negative U isn't shown.", "At a charge of +2, it has 3 O at 1.76 to 1.81 Å. At a charge of +4, it has 4 O at 1.63 to 1.70 Å, and one Mg atom has moved 2.0 Å away from it. At a charge of 0, it has 2 O at 1.82 to 1.92 Å, and 2 O atoms have moved 0.6 to 0.7 Å away from it.", "At a charge of +4 the defect can capture an electron from the conduction-band bottom, which frees 3.74 eV. The atoms then move, by 3.6 amu^½ Å in mass-weighted distance, and give 2.11 eV to phonons, so the emission peaks at 1.62 eV. Of that relaxation, 0.48 eV is the correction for the cell's size, mostly for the ions' polarisation beyond it. The motion and its forces are only those within the cell. By the forces that set off that motion, the phonons' mean energy is 29 meV, and so the Huang–Rhys factor is 73. That makes the band 0.58 eV wide at half its height in the cold, and 0.82 eV at 300 K. The two states' parabolas cross 0.31 eV up, which is the classical barrier to capture without light. Any error in HSE06's gap passes into these energies. This capture is at the level (+4/+3), 2.99 eV above the valence-band top and 3.74 eV below the conduction-band bottom. That isn't among the levels above, since the state at a charge of +3 misses being stable by 0.07 eV where it comes nearest. In that state, with one unpaired electron and 65% of the atoms' spin on one Si and one O, it has 4 O at 1.67 to 2.03 Å, and one Mg atom has moved 2.0 Å away from it. Stiff modes rule the phonons' mean energy, so the Huang–Rhys factor is a lower bound. The electron is taken from its band's edge, though by this method it first traps itself in this crystal, by 0.41 eV, which would lower the zero-phonon line by as much. In our tests in GaN, this method's emission peaks were 0.15 to 0.9 eV too low.", "At a charge of +4 at least one starting structure didn't settle, or rearranged the whole cell, and is left out. No run was made at a negative charge, since the search stops where PBEsol shows no level of the defect's own for more electrons, so such a state isn't ruled out.", "O₂ is taken as no richer than at 1000 K and 1 bar, and all else is at 0 K. With the Fermi level less than 2.00 eV above the valence-band top its energy is below zero, so it would form until it had pushed the Fermi level back.", "The size correction reaches 5.4 eV in the first supercell, so the energy at a charge of +4, +3 and +2 is less sure. Each charge's spin was chosen at a k-point that splits degenerate levels, and in PBEsol unless another came close there, so a higher one may be the true one. Only its likeliest places were calculated, so a lower one may have been missed. At a charge of +4 it has pushed one Mg so far that it may have taken that atom's site, and left that atom as the interstitial. The two may then cost less apart. Only the nearest neighbours are listed, so longer bonds may be left out. HSE06 often makes so wide a gap too narrow, by a few tenths of an eV or, in the widest, by over 2 eV, so levels may lie further from one edge or both than is given, and one just inside the true gap may be missed. The edges' error also passes into the formation energies of charged states, and of those with a shallow or localised carrier."]}, "run_times": {"this_property": ["Our DFT code, r²SCAN single point (40 atoms, 24 k-points): 24 s on 4 vCPUs (Intel Xeon 6975P-C).", "Our DFT code, HSE06 single point with band energies (40 atoms, 16 k-points, bands at 4 k-points): 3.5 min on 16 vCPUs (AMD EPYC).", "Our DFT code, r²SCAN single point with band energies (40 atoms, 54 k-points, bands at 4 k-points): 43 s on 4 vCPUs (AMD EPYC 7R13).", "Our DFT code, r²SCAN DFPT Γ-point phonons, permittivity and Born charges with their ground state (40 atoms, 24 k-points, further k-points of its own for the field's response): 2.1 min on 16 vCPUs (AMD EPYC).", "pydefect, finite-size charge corrections, 60 runs: 2 to 3 s each on 4 vCPUs, summing to 2.3 min.", "Its runs, timed or not, include those on the perfect crystal, and any on an element, but not those behind its hull of competing phases."]}}